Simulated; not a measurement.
{"step": "Ir(CH2CHCH2)(CO)3* → Ir(CO)3* + CH2CHCH2*", "covered_by": "O*, 14 in the cell, or 7.7 a nm²", "face": "Ir(211)", "about": "Part of a network of reactions for the thermal atomic layer deposition of Ir on itself. The slab was cut from the crystal at rev-vdW-DF2's lattice (a = 3.859 Å), and is 8.5 Å thick, with its lowest 50% of atoms held. It has (111) terraces three atoms wide, between (100) steps. In rev-vdW-DF2's tests of this slab with Cl, CO and an adatom, a finer k-mesh than the energies' moved an energy of adsorption by up to 0.008 eV (0.4%), a wider cell (where the site was the same) by 0.009 eV (0.5%), and more held layers by 0.02 eV (1.2%), where the percentages are of those energies' mean size.", "method": "Plane-wave PAW DFT in our DFT code. rev-vdW-DF2 made the structures and vibrations, from starts that learned potentials proposed, and r²SCAN+rVV10, optB88-vdW and RPBE are single points on those structures. optB88-vdW is close kin to rev-vdW-DF2, so their agreement shows little. RPBE has no dispersion, so it binds large fragments too weakly, to the slab and to each other. A star marks what is adsorbed. Energies are electronic, with no zero-point energy unless they say so. PET-MAD ran with D3 dispersion. The slab is Ir120, with its lowest 60 atoms held, in a cell of 1.82 nm² by 25 Å, with a dipole correction. Its k-mesh is 2×2 shifted for structures and 2×2 shifted for energies, which are extrapolated from a Gaussian smearing of 0.2 eV. Each energy had a search for lower electronic states. rev-vdW-DF2's also tested for a magnet, and the other methods have spin only where it found one. In a bond or a structure the slab's atoms are marked (s) and the layer's (l), and z is from the slab's highest atom under the layer alone. Atoms count as bonded within 1.22 times the sum of their covalent radii plus 0.1 Å, and hollows of different stacking aren't told apart. Wavenumbers are with the slab held still, so by the reduced mass the stretch of a bond to one of its atoms is too low, by up to about half where that atom is much the lighter. The layer is held still too, so the stretch of a heavy atom's bond to one of its light atoms can be several times too low. The layer's copies are spectators, and whatever the equation names is added to them. Every structure has that same count, which stay whole on the slab but are arranged anew, and its energy is taken against the layer alone, as its own search arranged it, which needn't be the lowest way. What is added can squeeze the spectators into the rest of a small cell, which can cost more than on a wide face at this coverage. Only a metal atom that is added, bare or in a complex, may bond to spectators, and not if one of its ligands is their like. Any other bond to one counts as another species, and so as another step. Whether such a layer would form, or last at a process's temperature, isn't tested here. Each reactant and product is at its lowest found, in a cell of its own with the whole layer. But Ir(CH2CHCH2)(CO)3* was sought by landing the free molecule, so a lower form may lie behind a barrier. A path may pass through such a form, and the values still count from the given one.", "the_layer_alone_in_rev-vdW-DF2": {"copies_by_their_bonds": {"O to 2 Ir": 10, "O to 3 Ir": 4}}, "search": "The learned potential PET-MAD began 32 scans, tried tops in 112 further arrangements of the spectators, and refined the lowest. DFT tried 3 of its lowest paths, and a lower one may exist. Moves between sites, of the spectators too, are taken to be faster than the step.", "known_errors": ["Against 15 barriers of small molecules on Ru, Rh, Ir and NiAl, derived from measurements (three are those of functionals that match molecular beams, one of them RPBE), the mean absolute error was 0.41 eV (46% of the mean size) in rev-vdW-DF2, 0.50 (55%) in r²SCAN+rVV10, 0.35 (39%) in optB88-vdW and 0.16 (18%) in RPBE. On average rev-vdW-DF2 put the 7 from the gas 0.56 eV (77%) too low, the 5 splittings on the surface 0.29 eV (31%) too low and the 3 recombinations 0.28 eV (22%) too high. In rev-vdW-DF2, 29 differences between them of over 0.2 eV (0.87 on average) were 58% off, and 86% had the right sign. So rev-vdW-DF2 missed our pass mark (0.2 eV and 25%, with differences under 50% off and 85% right in sign). RPBE met it. Trends between faces are barely tested. No measured case had a halogen, a precursor or a large ligand, or was on Mo or a silicide.", "In all 26 whole reactions that were checked against tabulated enthalpies (of metal halides, carbonyls and RuO₄), all four methods put the way from the gaseous precursor to the film too far uphill, by a mean 1.6 to 1.9 eV a molecule (47% to 57% of the mean size). Their spread doesn't show this error, and how it's shared among the steps is unknown.", "That check is of clean faces. Among spectators only two values were checked, water's binding among O on Ru and CO's barrier to burning among O on Rh (with 0.44 of a layer, against the measured 0.5), and the mean absolute error was 0.18 eV (20% of the mean size) in rev-vdW-DF2, 0.33 (37%) in r²SCAN+rVV10, 0.18 (21%) in optB88-vdW and 0.27 (30%) in RPBE. These are too few for a pass.", "A lower arrangement may exist. A fragment that is no step's reactant has seldom had such a start.", "Of 161 random states and tops on covered faces, a search twice as long from another seed found one lower by over 0.1 eV for 29 (18%), by 1.12 eV at most, and only a higher one for 25. It found one for 1 of the 2 that had none.", "In 14 random cases with no spin in the narrower cells, VASP's r²SCAN+rVV10 gave the saddles' heights over their two ends within 0.008 eV of this program's on average (1.0% of their mean size), and 0.04 eV at worst."], "outcome": "The top is a saddle that was converged on DFT's forces, with a negative curvature along its mode. DFT relaxations from its two sides gave the structures before and after it. Those could stop at 0.05 eV/Å, so either may be a shelf and no true minimum.", "top_above_the_reactants_eV": {"covered": {"rev-vdW-DF2": 0.94, "r²SCAN+rVV10": 0.84, "optB88-vdW": 1.12, "RPBE": 1.38, "range": "0.54 eV, 50% of their mean size (0.28 eV without RPBE)"}, "clean": {"rev-vdW-DF2": 0.48, "r²SCAN+rVV10": 0.48, "optB88-vdW": 0.48, "RPBE": 0.44}}, "top_above_the_free_molecule_eV": {"covered": {"rev-vdW-DF2": -1.31, "r²SCAN+rVV10": -2.15, "optB88-vdW": -1.09, "RPBE": 1.91, "range": "4.06 eV, 251% of their mean size (1.06 eV without RPBE)", "signs": "differ, but only by RPBE's"}, "clean": {"rev-vdW-DF2": -4.08, "r²SCAN+rVV10": -4.8, "optB88-vdW": -3.93, "RPBE": -1.77}}, "entrance": "PET-MAD pressed the molecule through the layer onto the slab and lifted it off in several ways, and DFT relaxed only the highest point of the lowest one or two, with the height of its centre held and springs that keep its bonds from stretching far, which can raise it. A point whose layer then moved by over 0.8 Å is passed over, so the easiest way in may be lower. It lay 4.1 Å from the slab, and at -0.36 eV against the free molecule in rev-vdW-DF2. So no clear barrier over the gas was seen, but the potential may hide one further in. The layer moved by up to 0.4 Å in that relaxation, so a point further in may lie higher.", "rates": {"about": "By transition-state theory, at kT/h over the highest in free energy of the top and the two sides, with no tunnelling, diffusion or count of equivalent paths. Where two fragments meet, a constant is per site, and is to be multiplied by both coverages. The adsorbate's atoms vibrate harmonically on a rigid slab, with imaginary modes and those under 50 cm⁻¹ raised to that, which understates the entropy of what is loosely bound. They leave out the layer's own vibrations and the entropy of its arrangements. The products apart have no energy here, so no rise to them is counted.", "°C": [200, 300, 400], "forward": {"rev-vdW-DF2_zero_point_change_to_the_top_eV": -0.04, "rev-vdW-DF2_prefactor_over_the_top_at_300_°C_per_s": "2.6e+12", "log10_rate_constant_per_s": {"rev-vdW-DF2": [2.8, 4.5, 5.7], "r²SCAN+rVV10": [3.9, 5.4, 6.4], "optB88-vdW": [0.9, 3.0, 4.4], "RPBE": [-1.9, 0.6, 2.4], "range": [5.8, 4.8, 4.0], "range_without_RPBE": [3.0, 2.4, 2.0]}}, "from_the_gas": {"about": "Of an ideal gas that is trapped at every collision, and then either leaves or takes this step, on 15 sites a nm². It assumes a free way to where the path begins, which may be a ready hole in the layer, so the real chance may be orders of magnitude lower.", "collisions_per_site_and_s_at_10_Pa": [4500.0, 4100.0, 3800.0], "log10_chance_per_collision_if_the_way_in_is_free": {"rev-vdW-DF2": [0.0, 0.0, 0.0], "r²SCAN+rVV10": [0.0, 0.0, 0.0], "optB88-vdW": [0.0, 0.0, -0.2], "RPBE": [-28.6, -25.0, -22.3], "range": [28.6, 25.0, 22.3], "range_without_RPBE": [0.0, 0.0, 0.2]}}}, "in_rev-vdW-DF2": {"apart": {"Ir(CH2CHCH2)(CO)3*": "Ir to 4 Ir; C to 1 Ir (×4)"}, "along_the_path": {"before": {"eV_against_the_top_on_the_structures_mesh": -0.01, "parting_Ir1–C2_Å": 2.33, "bonded": "Ir to 4 Ir; C to 1 Ir (×4)"}, "top": {"eV_against_the_top_on_the_structures_mesh": 0.0, "parting_Ir1–C2_Å": 2.49, "bonded": "Ir to 5 Ir; C to 1 Ir (×4)"}, "after": {"eV_against_the_top_on_the_structures_mesh": -1.57, "parting_Ir1–C2_Å": 3.82, "bonded": "Ir to 5 Ir; C to 1 Ir (×5)"}}, "at_the_top": {"bonds_to_the_slab_Å": {"Ir1–Ir(s)": [2.67, 2.72, 2.87, 2.93, 2.99], "C5–Ir(s)": [2.19], "C7–Ir(s)": [2.15], "C10–Ir(s)": [2.06], "C12–Ir(s)": [2.14]}, "own_bonds_Å": {"Ir1–C2": 2.49, "C2–C5": 1.48, "C5–C7": 1.5, "Ir1–C10": 2.09, "C10–O11": 1.17, "Ir1–C12": 1.98, "C12–O13": 1.17, "Ir1–C14": 1.9, "C14–O15": 1.15}, "bader_charge_e": -0.1, "bader_charges_e": {"Ir1": 0.35, "C2": -0.08, "C5": -0.08, "C7": -0.12, "C10": 0.84, "O11": -1.05, "C12": 0.84, "O13": -1.05, "C14": 0.99, "O15": -1.06}, "work_function_eV": {"the_layer_alone": 6.82, "with_it": 6.14}, "wavenumbers_cm-1": "79i 53 81 87 90 112 126 133 186 197 209 215 296 332 362 386 409 419 442 446 456 468 503 533 554 709 751 840 908 975 1022 1058 1100 1158 1310 1387 1411 1824 1853 2035 2951 2987 3022 3027 3116", "to_the_nearest_spectators_Å": ["H9–O(l) 2.65", "O11–O(l) 2.74", "O13–O(l) 2.85"], "structure_Å": "Ir1 0.00 0.00 0.95; C2 -1.94 -0.21 2.50; H3 -1.54 0.41 3.30; H4 -1.92 -1.28 2.73; C5 -3.17 0.28 1.85; H6 -3.57 1.20 2.31; C7 -4.23 -0.67 1.37; H8 -4.11 -1.69 1.76; H9 -5.24 -0.30 1.57; C10 -0.90 1.85 1.31; O11 -0.78 2.70 2.12; C12 -0.06 -1.93 1.39; O13 0.29 -2.75 2.15; C14 1.40 0.41 2.17; O15 2.16 0.65 3.00; Ir(s) -0.05 1.31 -1.60; Ir(s) 0.50 -1.33 -1.61; Ir(s) 2.35 0.42 -0.85; Ir(s) -2.27 1.04 0.00; Ir(s) -1.59 -1.94 -0.11; Ir(s) -4.10 -0.85 -0.77; O(l) -6.43 1.42 -0.06; O(l) 0.50 4.15 0.18; O(l) 2.10 -3.72 0.18"}}, "notes": ["In RPBE the reactant lies above the free molecule at this structure, so barriers and rates from that state mean little there."], "doubts": ["Some of these results are doubtful; see the notes after them."], "notes_on_the_results": {"doubts": ["In rev-vdW-DF2 1 of 6 starts of Ir(CH2CHCH2)(CO)3* didn't stay as they were. The lowest of those became Ir(CH2CHCH2)(CO)2* + CO*, 1.41 eV below the given state, which may be short-lived.", "On PET-MAD 10 of 56 starts of Ir(CH2CHCH2)(CO)3* broke up, so it may split where it reaches the slab, as most of those starts put it in a ready hole in the layer. Its state is only the lowest that stayed whole.", "In rev-vdW-DF2 2 of 6 starts of Ir(CH2CHCH2)(CO)3* on the clean face didn't stay as they were. The lowest of those became Ir(CH2CHCH2)(CO)* + 2 CO*, 1.50 eV below the given state, which may be short-lived.", "On PET-MAD 45 of 112 starts of Ir(CH2CHCH2)(CO)3* on the clean face broke up, so it may split as it lands. Its state is only the lowest that stayed whole."]}, "run_times": ["a search for a fragment's layers with the learned potential PET-MAD (158 atoms): 4,424 s on 16 vCPUs (AMD EPYC).", "anneals by molecular dynamics, and relaxations with a learned potential, and not DFT (134 atoms): 85 s on one shared H100.", "relaxations with a learned potential, and not DFT (134 atoms): 1 s on one shared H100.", "rev-vdW-DF2 relaxation of a slab in our DFT code, 4 runs (134 atoms): 183 to 268 s each on 16 vCPUs (AMD EPYC, Intel Xeon).", "rev-vdW-DF2 single point on a slab in our DFT code, with a search for lower electronic states, 3 runs (134 to 149 atoms): 117 to 607 s each on 16 vCPUs (AMD EPYC).", "a search for a fragment's poses with the learned potential PET-MAD (135 atoms): 3,996 s on 16 vCPUs (Intel Xeon).", "a search for a step's saddles with the learned potential PET-MAD, 2 runs (135 to 149 atoms): 4,120 to 5,779 s each on 16 vCPUs (AMD EPYC, Intel Xeon).", "a search for a fragment's poses among spectators with the learned potential PET-MAD (149 atoms): 1,717 s on 16 vCPUs (Intel Xeon).", "rev-vdW-DF2 search for a saddle and its ends in our DFT code, with the learned potential PET-MAD choosing the steps (149 atoms): 9,636 s on 16 vCPUs (Intel Xeon).", "r²SCAN+rVV10 single point on a slab in our DFT code, with a search for lower electronic states, 2 runs (134 to 149 atoms): 456 to 521 s each on 16 vCPUs (Intel Xeon).", "optB88-vdW single point on a slab in our DFT code, with a search for lower electronic states, 2 runs (134 to 149 atoms): 113 to 153 s each on 16 vCPUs (AMD EPYC, Intel Xeon).", "RPBE single point on a slab in our DFT code, with a search for lower electronic states, 2 runs (134 to 149 atoms): 148 to 170 s each on 16 vCPUs (Intel Xeon).", "rev-vdW-DF2 force constants of an adsorbate by finite differences in our DFT code, 3 runs (149 atoms): 1,345 to 3,599 s each on 16 vCPUs (AMD EPYC, Intel Xeon)."]}